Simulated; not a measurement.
{"formula": "LiCuGeS3", "space_group": "P2_1/m", "property": "refractive index and optical absorption", "method": {"name": "r²SCAN+rVV10 by independent particles, moved to HSE06's gap, without excitons, local fields, phonons or spin–orbit coupling", "program": "dft", "known_error": "In our tests on 54 crystals with direct gaps over 1.2 eV, it missed the refractive index measured below the gap by 3% on average, while Abbe numbers were about a quarter too high, and absorption near the edge was often only half the measured."}, "notes": ["The onsets share the error of HSE06's gap. In our tests on 80 compounds of Cu or Ag, HSE06 missed the measured gap by 0.35 eV on average, and was usually too narrow.", "Coordinates of k are in the reciprocal axes of the conventional cell.", "The remaining notes are on the crystal's structure and ground state.", "r²SCAN+rVV10 puts Cu's and Ag's filled d levels too high, so such a compound's gap is typically 0.6 to 1.1 eV too narrow, and can close."], "caution": "Some of these results are doubtful; see the notes after them.", "structure": {"cell": {"a": 6.32, "b": 3.653, "c": 10.193, "beta": 95.27}, "sites": [["Li", "2e", 0.0166, 0.25, 0.231], ["Cu", "2e", 0.6556, 0.25, 0.9836], ["Ge", "2e", 0.4024, 0.25, 0.7122], ["S", "2e", 0.2412, 0.25, 0.8986], ["S", "2e", 0.7412, 0.25, 0.7703], ["S", "2e", 0.7336, 0.25, 0.4049]], "relaxed_in": "r²SCAN+rVV10", "starting_structure": "a calculated one from the Alexandria database"}, "values": {"refractive_index_at_long_wavelengths": 2.5, "electronic_permittivity": 6.27, "refractive_index_at_589_nm": 2.71, "refractive_index_at_589_nm_by_polarisation": {"along b": 2.56, "at 32° from a": 2.58, "at 37° from c": 2.99}, "birefringence_at_long_wavelengths": 0.233, "birefringence_at_589_nm": 0.423, "abbe_number": null, "onset_of_direct_absorption_at_1_per_μm_eV": 1.13, "onset_above_band_gap_eV": 0.01, "onset_of_direct_absorption_at_10_per_μm_eV": 3.15, "direct_absorption_at_589_nm_per_μm": 4.2, "efficiency_of_an_ideal_solar_cell_0.5_μm_thick_by_direct_absorption_percent": 27.2}, "ground_state": {"method": "r²SCAN+rVV10", "program": "dft", "energy_above_hull_meV_per_atom": 89, "magnetic_order": "none"}, "notes_on_the_results": {"notes": ["Every transition is moved up by 0.79 eV, which makes the least direct gap 1.12 eV, as in HSE06. That is also its band gap.", "The transition across r²SCAN+rVV10's least direct gap, at the zone-boundary point k = (0.5, 0, −0.5), is weak: its Kane energy 2|p|²/m is 0.08 eV, as a mean over polarisations. No transition at that point up to 3.0 eV higher has a mean Kane energy of 1 eV.", "Some polarisation reaches 1 per μm at 1.12 eV, and each has done so by 1.90 eV. But they don't all reach it at once until 2.13 eV.", "Up to 8 eV, the mean ε₂, smoothed by 0.1 eV, has peaks of 0.65 at 1.3 eV, 4.9 at 3.6 eV and 7.5 at 6.2 eV.", "Light of 589 nm lies above the direct gap, so the index there is the real part of a complex one, which we haven't tested and which can change fast with the wavelength. The mean index doesn't rise from 656 nm to 486, where it is 2.71 and 2.68, so it has no Abbe number.", "Sunlight (AM1.5G) offers 43.8 mA/cm² above the band gap of 1.12 eV, of which a film 500 nm thick on a mirror, with no reflection at its front, absorbs 35.9. With only the radiative loss of a perfect absorber with that gap, a film's efficiency would be 27.2%. That is as uncertain as the absorption near the edge.", "The shift exceeds the gap that it corrects, so the strength of the absorption near the edge is uncertain. Local fields would lower the index and the absorption most for light polarised perpendicular to its layers. In our tests on four layered semiconductors, that index less the one within the layers was 0.2 to 0.6 too high, so a large birefringence may be half the real one, and a small one many times too small or of the wrong sign."]}, "run_times": {"this_property": ["HSE06 single point with band energies (12 atoms, 72 k-points, bands at 5 k-points): 51 s on 16 vCPUs (Intel Xeon).", "r²SCAN+rVV10 single point with independent-particle optics (12 atoms, 144 k-points, 72-point k-mesh for the optics, 100 bands, k·p interpolation between the k-points): 30 s on 16 vCPUs (Intel Xeon).", "r²SCAN+rVV10 single point with independent-particle optics (12 atoms, 144 k-points, 1 k-point for the optics, 15 empty bands): 13 s on 16 vCPUs (Intel Xeon).", "Together these used 25 vCPU-minutes."]}}